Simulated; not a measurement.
{"formula": "BaCo3O6", "space_group": "C2/m", "property": "lattice thermal conductivity", "of": {"temperature_K": 600}, "method": {"name": "the phonons' Boltzmann equation with three-phonon, four-phonon and isotope scattering but none by spins, and wave-like tunnelling between branches, on forces from r²SCAN+U", "program": "The DFT code, phono3py 4.13 and FourPhonon 1.3, with our own scripts for the force constants", "known_error": "In our test of r²SCAN near 300 K on 44 crystals that are bonded in three dimensions, it lay typically 13% above single crystals' measured values and 50% above polycrystals', and one in ten was off by a factor of 2. None of those was a metal or a magnet, or held hydrogen."}, "notes": ["The conductivity is a mean over directions, for the perfect lattice as it is at 0 K, whether or not that survives to this temperature.", "The force constants were fitted to the forces in 70 randomly displaced supercells, with Born charges found by perturbation theory with PBEsol+U, on the crystal as relaxed in that, with a U of 3.32 eV on Co.", "The forces are those of the antiferromagnetic state that was calculated, at 0 K. Heat that the spins carry is left out, and so is their scattering of phonons. That scattering would lower the lattice's part, above all where the spins are disordered. In our test at 300 K, MnF₂, MnO and MnTe, and NiO and Fe₂O₃ with a U, came out at 0.7 to 1.4 times their measured conductivities, but Cr₂O₃ at 3.4 times.", "The strongest bonds set the cubic forces' share, which says little of a loosely held atom.", "The carriers' medians are weighted by the heat that each mode carries, and that of the free path needn't be the product of the other two. These medians follow whichever modes still carry the heat, so more scattering can raise them.", "The carriers' speed along a direction is only its part that way, and the figures that name no direction are of the mean.", "Branches are counted from the lowest at each wavevector.", "The phonons' mesh has 770 wavevectors, and a listed mode's share of the heat is that of all its equivalent wavevectors together. The modes nearest Γ also stand for the longer waves that the mesh misses, so their shares, and those of the lowest frequencies, depend on the mesh.", "Tunnelling between branches is in the conductivity, and is left out of the shares of the heat and of the medians.", "The crystal is taken as perfectly ordered, and any mixing of its elements on one kind of site, as in a solid solution, would usually lower the conductivity, and greatly if their masses differ widely.", "An element's sites are numbered in the order in which the structure lists them.", "The heat capacity and the diffusivity too are the vibrations' alone.", "Wavevectors q are in the reciprocal axes of the conventional cell.", "The remaining notes are on the crystal's structure and ground state.", "In our tests on oxides, the gap in r²SCAN with a U missed measured ones by 0.5 eV on average, and was about as often too wide as too narrow.", "r²SCAN+U can choose the wrong magnetic order, or give one to a crystal that really has none."], "structure": {"cell": {"a": 4.897, "b": 8.451, "c": 6.326, "beta": 103.55}, "sites": [["Ba", "2a", 0, 0, 0], ["Co", "2d", 0, 0.5, 0.5], ["Co", "4h", 0, 0.1674, 0.5], ["O", "4i", 0.2199, 0, 0.6576], ["O", "8j", 0.2128, 0.3347, 0.6595]], "relaxed_in": "r²SCAN+U (U = 2.3 eV on Co)", "starting_structure": "a guess, made by putting other elements into another crystal's structure, and relaxing or resizing it with learned potentials"}, "values": {"conductivity_W_per_m_K": 13, "conductivity_by_axis_W_per_m_K": {"a": 18, "b": 17, "c": 3.6}, "principal_conductivities_W_per_m_K": [2.8, 17, 18], "isotopically_pure_conductivity_W_per_m_K": 13, "conductivity_in_100_nm_grains_W_per_m_K": 11, "conductivity_by_axis_within_one_100_nm_grain_W_per_m_K": {"a": 16, "b": 15, "c": 2.7}, "frequency_below_which_heat_is_carried_in_100_nm_grains_cm-1": {"50%": 221, "90%": 371}, "percent_of_heat_by_the_lowest_three_branches_in_100_nm_grains": 15, "lattice_thermal_diffusivity_mm2_per_s": 4.3, "isochoric_heat_capacity_MJ_per_m3_K": 2.96, "heat_carriers": {"median_free_path_nm": 12, "median_speed_km_per_s": 4.2, "median_lifetime_ps": 2.7, "percent_of_heat_capacity_that_carries_half_the_heat": 6.0}, "heat_carriers_along_the_best_direction": {"median_speed_km_per_s": 3.8, "median_lifetime_ps": 2.6, "percent_of_heat_capacity_that_carries_half_the_heat": 4.1}, "heat_carriers_along_the_worst_direction": {"median_speed_km_per_s": 3.0, "median_lifetime_ps": 9.1, "percent_of_heat_capacity_that_carries_half_the_heat": 0.18}, "frequency_below_which_heat_is_carried_cm-1": {"50%": 208, "90%": 359}, "percent_of_heat_by_frequency_cm-1": {"0 to 50": 10, "50 to 100": 9, "100 to 150": 12, "150 to 200": 14, "200 to 250": 14, "250 to 300": 15, "300 to 350": 13, "350 to 400": 7, "over 400": 5}, "percent_of_heat_by_branch": {"1": 5, "2": 6, "3": 8, "4": 8, "5": 13, "6": 14, "7 to 30": 46}, "modes_that_carry_the_most_heat": [{"branch": 3, "at": "q = (1/11, 0, 0)", "equivalent_wavevectors": 2, "frequency_cm-1": 42, "speed_km_per_s": 5.9, "lifetime_ps": 28, "percent_of_heat": 1.0}, {"branch": 3, "at": "q = (0, 0, 1/7)", "equivalent_wavevectors": 2, "frequency_cm-1": 46, "speed_km_per_s": 5.8, "lifetime_ps": 21, "percent_of_heat": 1.0}, {"branch": 2, "at": "q = (1/11, 0, −1/7)", "equivalent_wavevectors": 2, "frequency_cm-1": 34, "speed_km_per_s": 4.1, "lifetime_ps": 33, "percent_of_heat": 0.7}, {"branch": 1, "at": "q = (0, 1/5, 1/7)", "equivalent_wavevectors": 4, "frequency_cm-1": 36, "speed_km_per_s": 3.6, "lifetime_ps": 19, "percent_of_heat": 0.6}, {"branch": 2, "at": "q = (0, 1/5, 1/7)", "equivalent_wavevectors": 4, "frequency_cm-1": 42, "speed_km_per_s": 3.7, "lifetime_ps": 18, "percent_of_heat": 0.6}, {"branch": 2, "at": "q = (0, 1/5, 0)", "equivalent_wavevectors": 2, "frequency_cm-1": 33, "speed_km_per_s": 3.8, "lifetime_ps": 25, "percent_of_heat": 0.5}, {"branch": 2, "at": "q = (1/11, 0, 0)", "equivalent_wavevectors": 2, "frequency_cm-1": 27, "speed_km_per_s": 3.8, "lifetime_ps": 33, "percent_of_heat": 0.5}, {"branch": 1, "at": "q = (1/11, 1/5, −1/7)", "equivalent_wavevectors": 4, "frequency_cm-1": 40, "speed_km_per_s": 4.2, "lifetime_ps": 11, "percent_of_heat": 0.4}], "heat_capacity_weighted_anharmonic_linewidth_percent_of_frequency": 1.4, "cubic_forces_at_classical_thermal_displacements_percent_of_harmonic": 19, "four_phonon_percent_of_heat_carrying_phonons_scattering": 8, "tunnelling_percent_of_conductivity": 6}, "ground_state": {"method": "r²SCAN+U", "program": "dft", "energy_above_hull_meV_per_atom": 0, "magnetic_order": "antiferromagnetic"}, "notes_on_the_results": {"notes": ["The direction of the lowest principal value lies along the normal to a and b.", "The conductivity would be 9% higher without four-phonon scattering, and 2% lower in the relaxation-time approximation.", "Our own correction for the longest sound waves, which phono3py's mesh samples poorly, gives 3% of the conductivity.", "The grains' walls are taken to scatter every phonon. The conductivity in grains includes 0.71 W/(m K) of tunnelling, which was calculated again with the walls' scattering added to the modes' widths. The values by axis within one grain include tunnelling.", "Tunnelling isn't calculated again for the mean values without four-phonon scattering and with one isotope of each element, but is held at 0.70 W/(m K).", "By the fitted force constants, the lowest optical mode at Γ is 66 cm⁻¹, moving the atoms mostly along b, with 66% of its kinetic energy on Ba, 23% on Co (14% on Co2) and 11% on O; and the lowest mode of the waves that double the cell, at q = (0, 0, 1/2), is 45 cm⁻¹, moving the atoms mostly along b, with 66% of its kinetic energy on Co (43% on Co2 and 23% on Co1) and 34% on O (22% on O2 and 12% on O1). A mode can be low because its atoms are heavy, so these shares needn't show which atom is held most loosely.", "A separate calculation of its harmonic spectrum, by frozen waves, found no imaginary mode at its own wavevectors."]}, "run_times": {"this_property": ["Drawing of randomly displaced supercells: 2 s on 4 vCPUs (AMD EPYC).", "r²SCAN+U single point, 74 runs (spin-polarised): from 50 s (60 atoms, 2×2×2 k-mesh) to 6.4 min (100 atoms, 12 k-points) on 16 vCPUs, summing to 3.1 h.", "PBEsol+U single point, 4 runs (20 atoms, spin-polarised): from 11 s (24 k-points, light settings) to 15 s (40 k-points) on 4 vCPUs (AMD EPYC), summing to 51 s.", "PBEsol+U single point, 2 runs (20 atoms, spin-polarised): 15 s (144 k-points) and 26 s (192 k-points) on 16 vCPUs (AMD EPYC).", "PBEsol+U search for the lowest filling of the orbitals, 2 runs (20 atoms, 12 k-points, spin-polarised, light settings): 14 to 79 s each on 4 vCPUs (AMD EPYC).", "PBEsol+U relaxation (20 atoms, 72 k-points, spin-polarised, 8 steps): 26 s on 16 vCPUs (AMD EPYC).", "PBEsol+U single point with band energies, 3 runs (20 atoms, 144 k-points, spin-polarised): from 14 s (bands at 41 k-points) to 55 s (bands at 175 k-points) on 16 vCPUs (AMD EPYC), summing to 89 s.", "PBEsol+U DFPT permittivity and Born charges with their ground state (20 atoms, 90 k-points, further k-points of its own for the field's response, spin-polarised): 2.9 min on 16 vCPUs (AMD EPYC).", "phono3py and FourPhonon, phonon Boltzmann transport with three-phonon scattering and randomly sampled four-phonon processes, after a fit of force constants to given forces (10 atoms, 770 three-phonon q-points): 5.6 min on 16 vCPUs (AMD EPYC).", "Together these used 53 vCPU-hours."]}}